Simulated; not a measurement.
{"formula": "Rb2CaMnF6", "space_group": "Fm-3m", "property": "refractive index and optical absorption", "method": {"name": "r²SCAN+U by independent particles, moved to HSE06's gap, without excitons, local fields, phonons or spin–orbit coupling", "program": "dft", "known_error": "We have no test on magnets, and in our tests on 54 other crystals with direct gaps over 1.2 eV, it missed the refractive index measured below the gap by 3% on average."}, "notes": ["In a magnet one shift for all transitions is crude, and those within an ion's own shell, which colour many such crystals, are missing.", "The onsets share the error of HSE06's gap. We have no test on such salts of divalent manganese, and in our tests on ten ionic halides without moments, to which it gave 4 to 6 eV, HSE06 was 1.1 to 2.6 eV narrower than the measured band gap.", "The remaining notes are on the crystal's structure and ground state.", "In our tests on five chlorides and bromides, the gap in r²SCAN with a U was up to 1.5 eV too narrow. We have tested no fluoride, whose gap may be several eV too narrow.", "r²SCAN+U can choose the wrong magnetic order, or give one to a crystal that really has none."], "caution": "The crystal's structure or ground state is in some doubt; see the notes after the results.", "values": {"refractive_index_at_long_wavelengths": 1.47, "electronic_permittivity": 2.16, "refractive_index_at_589_nm": 1.48, "abbe_number": 91, "onset_of_direct_absorption_at_1_per_μm_eV": 7.85, "onset_above_band_gap_eV": 2.61, "onset_of_direct_absorption_at_10_per_μm_eV": 9.02, "direct_absorption_at_589_nm_per_μm": 0, "efficiency_of_an_ideal_solar_cell_0.5_μm_thick_by_direct_absorption_percent": 0.0}, "structure": {"cell": {"a": 8.684}, "sites": [["Rb", "8c", 0.25, 0.25, 0.25], ["Ca", "4a", 0, 0, 0], ["Mn", "4b", 0.5, 0.5, 0.5], ["F", "24e", 0.2564, 0, 0]], "relaxed_in": "r²SCAN+U (U = 1.7 eV on Mn)", "starting_structure": "a calculated one from the Alexandria database"}, "ground_state": {"method": "r²SCAN+U", "program": "dft", "energy_above_hull_meV_per_atom": 0, "magnetic_order": "ferromagnetic", "kind_of_order_is_decided_in_this_method": false}, "notes_on_the_results": {"notes": ["Every transition is moved up by 1.03 eV, which makes the least direct gap 5.41 eV, as in HSE06. The band gap in HSE06 is 5.25 eV, and without phonons nothing is absorbed between the two.", "The transition across r²SCAN+U's least direct gap, at Γ, is forbidden or nearly so: its Kane energy 2|p|²/m is under 0.01 eV. No transition at that point up to 3.0 eV higher has a mean Kane energy of 1 eV.", "Direct absorption that is under 1 per μm, but can still matter in a thick piece, begins at the least direct gap of 5.41 eV.", "Up to 12 eV, the mean ε₂, smoothed by 0.1 eV, has peaks of 0.21 at 8.1 eV, 0.71 at 9.5 eV and 1.5 at 10.3 eV.", "The remaining notes are on the crystal's structure and ground state.", "The magnetic order is undecided, since the lowest states are too close to rank with confidence.", "The gap depends on the order: in r²SCAN+U and on the same k-points, another state, with opposed spins and no net moment, has a gap that is 0.22 eV wider."]}, "run_times": {"this_property": ["HSE06 single point with band energies (10 atoms, 3×3×3 k-mesh, bands at 3 k-points, spin-polarised): 12 s on 16 vCPUs (AMD EPYC).", "r²SCAN+U single point with independent-particle optics (10 atoms, 6×6×6 k-mesh, 89 bands, k·p interpolation between the k-points, spin-polarised): 39 s on 4 vCPUs (AMD EPYC).", "r²SCAN+U single point with independent-particle optics (10 atoms, 6×6×6 k-mesh, 1 k-point for the optics, 30 empty bands, spin-polarised): 17 s on 4 vCPUs (AMD EPYC).", "Together these used 6.9 vCPU-minutes."]}}